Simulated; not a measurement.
{"material": "amorphous SiO₂/largely crystalline HfO₂ with an oxide layer of 75% Ba and 25% Ge", "family": "dipole layers between amorphous silica and largely crystalline hafnia", "design": {"dopant": "Ba", "codopant": "Ge", "share": 25}, "added_cations_1e14_per_cm2": {"Ba": 5.44, "Ge": 1.81}, "method": "Learned potentials made this structure. NEP89 quenched the two films, and PET-MAD relaxed them, and then, with every mass set to 25 u, melted the middle of the stack at 5000 K, held it at 3200 K for 4.5 ps, cooled it to 1400 K in 9 ps and then to 100 K, and relaxed it. r²SCAN at 500 eV (PAW, Γ point, dipole correction) then relaxed it for up to 12 steps, towards 0.12 eV/Å. Atoms tagged 0 stayed where the potentials put them, and those tagged 2 moved as one body. The undoped stacks' and crystalline oxides' values were calculated beforehand in the DFT code, with the same PAW files. A threshold shift is the vacuum step of a blank, which is the same stack with a layer of HfO₂, less this stack's.", "check_against_measurements": "This method missed its check: for six elements, differences between mean shifts were 0.32 V off, where 0.25 was allowed and predicting no change gives 0.44. That supports a large change's direction, and not its size. The other quantities are unchecked. No measured shift was compared for Ba. No measured shift was compared for Ge.", "limits": "There is no silicon channel, gate metal or fixed charge, and the layer was put at the interface by hand. The potentials have no explicit long-range electrostatics. PET-MAD's energies favour large dipoles more than r²SCAN's do, so it probably exaggerates differences between layers. The slab's free faces can set its gap. The melt's height is fixed by an assumed volume for each oxide, which the added thickness mostly repeats.", "note": "This is one small glass. Its step scatters from glass to glass by 0.6 to 1.2 V, depending on the layer, so only the mean of many is a prediction. A state's shares are as the DFT code divides it among the atoms, and another division would give other shares.", "zero_of_the_shifts": "The blank only adds HfO₂ to HfO₂, which should shift nothing, yet its vacuum step lies 0.26 ± 0.05 V from that of the stack with no layer, for an unknown cause. So the zero of these shifts is unsure by about that much, and those from the blank were mostly more negative than the measured ones.", "threshold_shift_of_all_cells_V": {"mean": -1.152, "standard_error": 0.093, "cells": 126, "mean_from_the_stack_with_no_layer": -0.889}, "r2SCAN": {"vacuum_step_hafnia_less_silica_eV": -0.005, "slab_gap_eV": 3.703, "highest_filled_state_shares": {"O": 0.95, "Si": 0.0, "Hf": 0.05, "Ba": 0.0, "Ge": 0.0}, "lowest_empty_state_shares": {"O": 0.62, "Si": 0.05, "Hf": 0.1, "Ba": 0.08, "Ge": 0.16}, "threshold_shift_V": -1.54, "largest_force_left_eV_per_angstrom": 0.099, "dopants": {"Ba": {"effective_coordination_number": 6.2, "oxygen_bond_angstrom": 2.721, "share_of_its_oxygens_on_Si": 0.48, "share_of_its_oxygens_on_Hf": 0.48}, "Ge": {"effective_coordination_number": 3.96, "oxygen_bond_angstrom": 1.769, "share_of_its_oxygens_on_Si": 0.25, "share_of_its_oxygens_on_Hf": 0.62}}, "Si_O_Si_bridges": 45, "oxygens_on_one_Si": 6, "O_O_bonds": 0}, "structure_from_the_learned_potentials": {"cell_angstrom": [10.5, 10.5, 30.0], "elements": "O Si Si Si O O O Si O O O O O O O Si O O Si Si O O Si O O Si O O Si O Si O Si O Si O O O Si O O O O O Si Si O O O Si O O O O Si O O Si O O O O O Si O Si O Si Si Si O O O O O Hf O Hf O O Hf Hf Hf Hf Hf O O O Hf O O O O Hf O Hf O O O O O O O O O O O O O Hf O Hf Hf O Hf Hf O O O O Hf Hf O O O Hf O O Hf O Hf Hf Hf O O O Hf O O O O Hf O O Ba O O O Ge Ba Ba O O O O Ba O O Ge Ba O Ba", "tags": "111010100110101011000100100011101000011111101111011010101000010100111010111121111111212121222221221212221222122122211111211122211122221122122121111111111111111111", "positions_angstrom": [[8.053, 8.648, 16.341], [6.712, 9.642, 10.683], [2.561, 8.409, 11.013], [6.634, 8.382, 7.708], [2.902, 9.63, 12.198], [3.826, 2.789, 9.023], [7.899, 0.157, 11.114], [9.465, 2.589, 8.476], [0.504, 2.255, 8.012], [8.66, 4.22, 14.054], [0.936, 8.261, 10.727], [0.215, 10.23, 7.969], [6.817, 8.444, 11.782], [9.564, 5.928, 6.288], [5.354, 10.42, 11.055], [0.152, 10.073, 6.334], [0.618, 3.279, 11.74], [5.274, 3.614, 11.061], [8.408, 1.641, 6.039], [4.251, 2.934, 7.483], [5.741, 6.997, 7.71], [3.203, 9.481, 9.896], [5.97, 5.375, 7.631], [7.142, 5.053, 6.567], [7.736, 3.925, 11.525], [5.689, 0.572, 6.301], [8.088, 7.968, 7.165], [10.138, 7.206, 8.599], [0.059, 1.961, 11.045], [5.625, 7.934, 15.354], [6.512, 4.562, 10.66], [8.391, 1.663, 7.674], [3.841, 3.042, 10.602], [6.766, 9.087, 9.15], [2.854, 0.858, 6.347], [1.548, 0.157, 5.674], [4.211, 0.313, 5.631], [1.121, 1.041, 10.203], [10.449, 7.076, 10.188], [3.546, 3.414, 15.889], [6.486, 6.072, 11.28], [8.587, 10.022, 13.729], [2.851, 4.222, 11.073], [4.683, 4.481, 7.184], [8.679, 5.791, 14.522], [7.666, 7.081, 11.817], [8.008, 6.688, 13.342], [9.353, 2.338, 10.047], [3.076, 2.492, 6.422], [7.461, 3.523, 13.111], [0.615, 5.67, 10.675], [6.43, 4.784, 9.066], [8.987, 7.164, 10.914], [9.149, 4.119, 8.079], [1.322, 6.209, 14.453], [2.651, 0.53, 7.957], [3.3, 7.066, 11.297], [9.586, 7.378, 7.065], [9.504, 0.503, 5.64], [8.792, 3.213, 5.64], [6.974, 1.133, 5.45], [3.487, 1.606, 11.277], [6.045, 9.573, 6.795], [3.747, 0.012, 11.067], [5.433, 1.809, 7.337], [8.686, 4.574, 6.585], [10.017, 1.078, 12.268], [8.475, 0.594, 12.591], [1.421, 4.676, 11.664], [1.196, 0.878, 8.591], [7.636, 1.891, 13.197], [10.424, 8.464, 6.168], [4.84, 2.502, 20.872], [4.924, 4.959, 20.177], [1.404, 2.526, 20.887], [10.029, 9.14, 20.456], [10.083, 1.172, 22.735], [2.963, 3.902, 20.334], [5.003, 7.652, 20.741], [1.198, 4.966, 20.32], [4.9, 1.175, 19.236], [9.99, 3.92, 20.495], [9.569, 9.63, 17.203], [6.696, 9.092, 20.445], [6.583, 4.951, 24.123], [2.036, 5.73, 15.893], [4.834, 8.903, 24.488], [5.085, 1.403, 17.168], [4.834, 7.535, 23.017], [7.772, 5.953, 15.888], [3.078, 3.7, 22.537], [6.583, 6.419, 22.729], [10.086, 3.7, 22.54], [10.082, 4.949, 24.126], [3.081, 1.171, 22.732], [8.3, 1.286, 19.123], [4.83, 3.654, 24.488], [1.335, 8.9, 24.489], [4.873, 5.717, 16.901], [10.082, 6.419, 22.733], [10.082, 0.156, 18.932], [1.335, 3.653, 24.5], [1.332, 0.842, 24.55], [8.333, 0.846, 24.549], [4.774, 10.176, 20.635], [8.329, 6.098, 24.547], [6.59, 3.698, 22.54], [4.834, 0.844, 24.542], [3.141, 7.812, 18.806], [4.833, 2.285, 23.016], [6.59, 8.948, 22.534], [1.28, 1.345, 19.123], [1.332, 7.534, 23.014], [1.332, 6.096, 24.547], [8.333, 7.536, 23.015], [3.147, 1.553, 16.615], [2.977, 5.149, 18.472], [1.612, 5.166, 13.209], [3.146, 0.084, 18.614], [1.256, 7.861, 20.854], [10.083, 10.196, 24.12], [2.979, 9.157, 20.357], [8.338, 10.377, 20.676], [8.337, 4.967, 20.032], [3.084, 6.42, 22.733], [6.585, 10.2, 24.119], [10.085, 8.949, 22.533], [8.284, 7.864, 20.947], [6.699, 3.911, 20.482], [6.675, 2.694, 18.904], [1.332, 2.287, 23.024], [8.335, 2.289, 23.022], [3.082, 10.196, 24.119], [8.338, 3.654, 24.498], [10.22, 6.218, 14.784], [8.299, 2.54, 20.946], [3.082, 4.948, 24.124], [6.586, 1.17, 22.729], [8.405, 0.892, 17.088], [4.834, 6.096, 24.55], [8.336, 8.903, 24.49], [4.677, 6.57, 19.01], [3.082, 8.948, 22.532], [1.373, 10.343, 20.54], [6.529, 10.492, 15.319], [3.266, 0.304, 15.174], [1.248, 1.391, 17.106], [9.586, 8.267, 18.68], [6.834, 7.422, 16.494], [3.212, 8.578, 16.336], [6.544, 3.506, 16.4], [10.039, 2.684, 18.967], [3.091, 2.562, 18.85], [6.112, 4.02, 13.778], [0.641, 8.995, 16.313], [4.568, 6.274, 13.297], [2.027, 7.575, 14.096], [6.337, 7.461, 18.219], [3.342, 4.862, 16.777], [0.947, 10.002, 13.993], [6.6, 0.007, 18.95], [0.674, 6.48, 18.333]]}, "structure_after_r2SCAN": {"cell_angstrom": [10.5, 10.5, 30.0], "elements": "O Si Si Si O O O Si O O O O O O O Si O O Si Si O O Si O O Si O O Si O Si O Si O Si O O O Si O O O O O Si Si O O O Si O O O O Si O O Si O O O O O Si O Si O Si Si Si O O O O O Hf O Hf O O Hf Hf Hf Hf Hf O O O Hf O O O O Hf O Hf O O O O O O O O O O O O O Hf O Hf Hf O Hf Hf O O O O Hf Hf O O O Hf O O Hf O Hf Hf Hf O O O Hf O O O O Hf O O Ba O O O Ge Ba Ba O O O O Ba O O Ge Ba O Ba", "tags": "111010100110101011000100100011101000011111101111011010101000010100111010111121111111212121222221221212221222122122211111211122211122221122122121111111111111111111", "positions_angstrom": [[7.652, 8.179, 16.105], [6.652, 9.575, 10.696], [2.507, 8.366, 11.005], [6.634, 8.382, 7.708], [2.829, 9.581, 12.18], [3.826, 2.789, 9.023], [7.84, 0.089, 11.084], [9.465, 2.589, 8.476], [0.504, 2.255, 8.012], [8.627, 4.063, 13.891], [0.88, 8.212, 10.742], [0.215, 10.23, 7.969], [6.757, 8.383, 11.802], [9.564, 5.928, 6.288], [5.288, 10.34, 11.066], [0.152, 10.073, 6.334], [0.476, 3.198, 11.75], [5.121, 3.724, 11.073], [8.408, 1.641, 6.039], [4.251, 2.934, 7.483], [5.741, 6.997, 7.71], [3.136, 9.452, 9.879], [5.97, 5.375, 7.631], [7.142, 5.053, 6.567], [7.627, 3.744, 11.434], [5.689, 0.572, 6.301], [8.088, 7.968, 7.165], [10.138, 7.206, 8.599], [-0.02, 1.867, 11.044], [5.238, 7.435, 15.279], [6.45, 4.529, 10.654], [8.391, 1.663, 7.674], [3.756, 3.021, 10.596], [6.766, 9.087, 9.15], [2.854, 0.858, 6.347], [1.548, 0.157, 5.674], [4.211, 0.313, 5.631], [1.097, 1.014, 10.202], [10.382, 7.051, 10.196], [3.325, 3.199, 15.515], [6.49, 6.0, 11.334], [8.478, 9.853, 13.67], [2.679, 4.138, 10.998], [4.683, 4.481, 7.184], [8.594, 5.578, 14.505], [7.638, 7.037, 11.867], [8.041, 6.608, 13.366], [9.307, 2.261, 10.021], [3.076, 2.492, 6.422], [7.386, 3.373, 13.03], [0.484, 5.602, 10.636], [6.43, 4.784, 9.066], [8.921, 7.165, 10.908], [9.149, 4.119, 8.079], [1.191, 6.12, 14.378], [2.651, 0.53, 7.957], [3.263, 7.021, 11.222], [9.586, 7.378, 7.065], [9.504, 0.503, 5.64], [8.792, 3.213, 5.64], [6.974, 1.133, 5.45], [3.468, 1.569, 11.256], [6.045, 9.573, 6.795], [3.681, -0.038, 11.066], [5.433, 1.809, 7.337], [8.686, 4.574, 6.585], [9.937, 0.956, 12.239], [8.401, 0.471, 12.577], [1.267, 4.59, 11.62], [1.196, 0.878, 8.591], [7.554, 1.75, 13.176], [10.424, 8.464, 6.168], [4.558, 1.92, 20.614], [4.687, 4.393, 19.987], [1.168, 1.93, 20.599], [9.761, 8.556, 20.197], [9.824, 0.569, 22.479], [2.741, 3.316, 20.084], [4.725, 7.078, 20.569], [0.976, 4.364, 20.004], [4.653, 0.608, 19.012], [9.765, 3.335, 20.231], [9.221, 9.091, 16.951], [6.444, 8.495, 20.168], [6.324, 4.348, 23.867], [2.144, 5.682, 15.686], [4.575, 8.3, 24.232], [4.835, 0.947, 16.934], [4.575, 6.932, 22.761], [7.607, 5.559, 15.819], [2.819, 3.097, 22.281], [6.323, 5.815, 22.473], [9.827, 3.097, 22.284], [9.823, 4.346, 23.87], [2.821, 0.568, 22.476], [8.044, 0.724, 18.91], [4.57, 3.05, 24.232], [1.076, 8.296, 24.233], [4.946, 5.193, 16.819], [9.822, 5.816, 22.477], [9.822, -0.398, 18.655], [1.075, 3.05, 24.244], [1.072, 0.239, 24.294], [8.073, 0.243, 24.293], [4.556, 9.596, 20.398], [8.07, 5.494, 24.291], [6.33, 3.095, 22.284], [4.574, 0.241, 24.286], [2.93, 7.285, 18.579], [4.574, 1.682, 22.76], [6.331, 8.345, 22.278], [1.043, 0.761, 18.836], [1.073, 6.931, 22.759], [1.072, 5.493, 24.291], [8.074, 6.933, 22.759], [2.993, 1.366, 16.306], [2.84, 4.654, 18.188], [1.49, 5.067, 13.148], [2.883, -0.473, 18.504], [0.988, 7.278, 20.569], [9.823, 9.593, 23.864], [2.717, 8.613, 20.147], [8.078, 9.794, 20.419], [8.102, 4.377, 19.755], [2.825, 5.817, 22.477], [6.326, 9.596, 23.863], [9.826, 8.346, 22.277], [8.031, 7.278, 20.688], [6.465, 3.359, 20.254], [6.425, 2.139, 18.687], [1.073, 1.684, 22.768], [8.075, 1.686, 22.766], [2.822, 9.593, 23.863], [8.078, 3.051, 24.243], [10.142, 5.916, 14.886], [8.064, 1.965, 20.688], [2.822, 4.345, 23.868], [6.327, 0.567, 22.474], [8.118, 0.42, 16.842], [4.575, 5.493, 24.294], [8.077, 8.3, 24.234], [4.454, 6.045, 18.867], [2.823, 8.345, 22.276], [1.077, 9.774, 20.287], [6.188, 10.012, 15.058], [3.205, 0.111, 14.879], [1.142, 0.859, 16.78], [9.308, 7.705, 18.4], [6.48, 6.915, 16.399], [2.922, 8.424, 16.271], [6.657, 2.948, 16.265], [9.799, 2.122, 18.683], [2.857, 2.04, 18.539], [6.053, 3.871, 13.713], [0.339, 8.56, 16.103], [4.363, 5.935, 13.203], [1.748, 7.512, 13.912], [6.092, 7.065, 18.158], [3.319, 4.588, 16.512], [0.804, 9.936, 14.0], [6.346, -0.541, 18.688], [0.509, 5.985, 18.107]]}, "run_times": ["melt and quench of 2 cells with the learned potential PET-MAD, 64 runs (162 atoms): 2,371 to 5,927 s each on 4 vCPUs (AMD EPYC, Intel Xeon).", "r²SCAN relaxation, 126 runs (162 atoms): 121 to 983 s each on 16 vCPUs (AMD EPYC, Intel Xeon).", "HSE06 single point, 4 runs (162 atoms): 377 to 1,024 s each on 16 vCPUs (AMD EPYC, Intel Xeon).", "r²SCAN relaxation (162 atoms): 635 s on 16 vCPUs (AMD EPYC)."]}